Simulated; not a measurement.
{"formula": "Ag2ScInO4", "space_group": "P-3m1", "property": "large polarons", "method": {"name": "r²SCAN, by Fröhlich's model and Feynman's solution of it, from the band masses, the Born charges and the vibrations at Γ", "program": "dft", "known_error": "In our tests on six simple semiconductors and halides, the electrons' coupling lay within 20% of the value that follows from measurements in five (listed by Devreese, arXiv:cond-mat/0004497) and was half of it in CuCl (whose measured phonon we took from memory), and holes, edges of d or f bands and compounds of Pb, Bi or Po weren't tested."}, "notes": ["Spin–orbit coupling is left out. Where an edge is made of the levels of In, other than s levels, it can change that carrier's mass severalfold, and the other values change with the mass.", "Masses are in electron masses, at the polar phonons' energy from each band edge, and α is the Fröhlich coupling. The model leaves out short-range forces, which can trap a carrier whatever its α.", "The remaining notes are on the crystal's structure and ground state.", "r²SCAN puts Cu's and Ag's filled d levels too high, so such a compound's gap is typically 0.8 to 1.5 eV too narrow, and can close."], "caution": "Some of these results are doubtful; see the notes after them.", "structure": {"cell": {"a": 3.243, "c": 12.524}, "sites": [["Ag", "2d", "1/3", "2/3", 0.246], ["Sc", "1a", 0, 0, 0], ["In", "1b", 0, 0, 0.5], ["O", "2d", "1/3", "2/3", 0.0805], ["O", "2d", "1/3", "2/3", 0.4126]], "relaxed_in": "r²SCAN", "starting_structure": "a calculated one from the Open Quantum Materials Database"}, "values": {"electron_frohlich_coupling": 0.877, "electron_polaron_binding_meV": 58, "electron_polaron_mass_m_e": 0.49, "hole_frohlich_coupling": 1.68, "hole_polaron_binding_meV": 111, "hole_polaron_mass_m_e": null, "mean_longitudinal_polar_phonon_meV": 65}, "ground_state": {"method": "r²SCAN", "program": "dft", "energy_above_hull_meV_per_atom": 3, "magnetic_order": "none"}, "notes_on_the_results": {"notes": ["ε∞ is 5.23 and ε₀ is 10.5, and 1/ε∞ − 1/ε₀, as a mean over directions, is 0.0947. The longitudinal polar modes that screen most lie between 53 and 81 meV.", "Electrons, at Γ: the conductivity mass is 0.42, and α uses ⟨√m⟩² = 0.41. Summed over the polar modes, α is 0.88, and with a mean phonon of 65 meV the length √(ħ/2mω) is 12.0 Å. The polaron is bound by 57.9 meV, and its mass is 0.49.", "Holes, at L: the conductivity mass is 0.99, and α uses ⟨√m⟩² = 1.5. Summed over the polar modes, α is 1.68, and with a mean phonon of 65 meV the length √(ħ/2mω) is 6.3 Å. The polaron is bound by 111 meV, and its mass is 1.7. With the band's anisotropy, the coupling adds to the polaron's mass, to first order, as α = 2.75 would in a round band. By direction and band, the masses run from about 0.31 to 18 or more, so one mass stands for them only roughly. Many carriers would lie further from the edge than the band was followed, so the conductivity mass and the polaron's mass are rough. The band is no ellipsoid, and by a rough estimate its warping could change the polaron's mass by a tenth to a fifth. By another interpolation of the bands, summed over the whole zone with any other valleys, the conductivity mass is about 1.2 instead, so the polaron's mass counts as no value.", "Each band within 0.12 eV of an edge is calculated out to 0.4 Å⁻¹ from it, and interpolated smoothly between the calculated directions. The conductivity mass is from the carriers' mean squared speed in those bands, by Boltzmann's weights. Their kT is set to two fifths of the phonons' energy, so that a parabolic band's current would be carried at that energy.", "For the coupling and the range of masses, a band is taken as a parabola in each direction, which understates α and the polaron's mass where it flattens further out. Where it doesn't reach the phonons' energy, the parabola is fitted where it comes nearest to that, and is rough. In the coupling, a split-off band counts by its Boltzmann factor at 300 K, or is left out if it's over 0.04 eV away and flat in some direction. A polaron's mass is the conductivity mass times the factor that Feynman's whole solution gives for the ellipsoid that best fits its band.", "With so narrow a calculated gap, ε∞ and a light band's mass can be far off, and the polarons' values with them."]}, "run_times": {"this_property": ["r²SCAN DFPT Γ-point phonons, permittivity and Born charges with their ground state (8 atoms, 225 k-points, further k-points of its own for the field's response): 25 s on 16 vCPUs (AMD EPYC).", "r²SCAN single point with band energies, 4 runs (8 atoms, 98 k-points): from 5 s (bands at 21 k-points) to 11 s (bands at 56 k-points) on 4 vCPUs (AMD EPYC), summing to 33 s.", "r²SCAN single point with band energies, 5 runs (8 atoms, 98 k-points): from 4 s (bands at 21 k-points) to 11 s (bands at 169 k-points) on 4 vCPUs (Intel Xeon), summing to 34 s.", "Together these used 11 vCPU-minutes."]}}